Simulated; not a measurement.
{"formula": "IrSF", "space_group": "P3m1", "property": "band gap under pressure", "method": {"name": "r²SCAN+rVV10, from cells of slightly less and more volume with the shape and atoms relaxed, at 0 K", "program": "dft", "known_error": "In our tests of r²SCAN on nine mostly stiff crystals without moments, the gap's dE/d ln V was on average 1.0 eV from the measured one and its dE/dP 7 meV per GPa, though a soft crystal's error per GPa can be many times that."}, "notes": ["Its molecules, chains or layers are only weakly bound to one another, so the modulus, and any slope per GPa, is rough.", "The slopes leave out spin–orbit coupling, which can change them.", "The remaining notes are on the crystal's structure and ground state.", "In our tests on compounds of Rh, Ir, Pd, Pt or Au with oxygen or a halogen, the gap in r²SCAN+rVV10 was typically 30 to 50% narrower than HSE06's, which may itself be too wide.", "With spin–orbit coupling a gap in r²SCAN+rVV10 is usually too narrow, so it needn't be nearer the real one than the gap without."], "caution": "Some of these results are doubtful; see the notes after them.", "values": {"gap_slope_with_pressure_meV_per_GPa": -73.7, "gap_slope_with_log_volume_eV": 3.22, "least_direct_gap_slope_with_log_volume_eV": 0.57, "hydrostatic_bulk_modulus_GPa": 43.8}, "structure": {"cell": {"a": 3.35, "c": 4.697}, "sites": [["Ir", "1a", 0, 0, 0], ["S", "1b", "1/3", "2/3", 0.241], ["F", "1c", "2/3", "1/3", 0.7481]], "relaxed_in": "r²SCAN+rVV10", "starting_structure": "a calculated one from the Alexandria database"}, "ground_state": {"method": "r²SCAN+rVV10", "program": "dft", "energy_above_hull_meV_per_atom": 23, "band_gap_eV": 1.43, "band_gap_with_spin_orbit_eV": 1.17, "magnetic_order": "none"}, "notes_on_the_results": {"notes": ["With 2% less and more volume (steps of 0.02 in ln V), and the shape and atoms relaxed, the pressure changes by +0.97 and −0.78 GPa, which is a bulk modulus of 43.8 GPa. Each 1% of volume changes a by 0.04% and c by 0.91%.", "The r²SCAN+rVV10 gap changes by −66 meV when squeezed and by +63 meV when stretched, so dE/d ln V is 3.22 eV and dE/dP is −73.7 meV per GPa.", "The least direct gap changes by −10 meV when squeezed and by +12 meV when stretched, so its dE/d ln V is 0.57 eV and its dE/dP is −13.1 meV per GPa.", "A slope of under 1 eV in the volume is within the method's error, so even its sign is unsure."]}, "run_times": {"this_property": ["r²SCAN+rVV10 relaxation in a fixed cell, 5 runs (3 atoms, 972 k-points): from 7 s (1 step) to 13 s (4 steps) on 4 vCPUs (AMD EPYC), summing to 52 s.", "r²SCAN+rVV10 single point with band energies, 3 runs (3 atoms, 240 k-points): from 5 s (bands at 72 k-points) to 7 s (bands at 86 k-points) on 4 vCPUs (AMD EPYC), summing to 17 s.", "Together these used 4.6 vCPU-minutes."]}}